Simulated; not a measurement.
{"material": "amorphous As₄₂Ge₂₂Se₃₆", "family": "selector and phase-change alloys", "design": {"base": "As", "second": "Ge", "second_percent": 22, "third": "Se", "third_percent": 36, "fourth": null, "fourth_percent": 0}, "nominal_atomic_percent": {"As": 42.0, "Ge": 22.0, "Se": 36.0}, "method": "One cell of this glass, which learned potentials quenched from the melt and DFT then relaxed. One cell's values scatter about the glass's. The melts were cooled under a load, which was chosen to bring six trial glasses near their measured densities. So fast a quench leaves more disorder than a real glass has, and the composition may really crystallise or unmix. VASP then calculated the cells in r²SCAN+rVV10 at one k-point, without spin. A cell counts as relaxed if no force is over 0.15 eV/Å. A learned potential proposes how the ions follow a strain or a field, and directions in which it slides are pinned. That can leave one cell's modulus a fifth too high. The moduli are Voigt's averages, an upper bound. Neighbours are counted within 0.4 Å of the sum of their covalent radii but not across four-membered rings, and their means are over the atoms. The mean bond length averages each kind of bond's median. The formation energy is from the elements' crystals and molecules, whose runs had their own cutoff and k-meshes, with no correction. The electrons' responses are plain r²SCAN's. The spectrum is of independent electrons on a finer mesh, with the empty bands raised by HSE06's shift. Tauc's line is fitted where α is 100,000 to 400,000 per cm. The index is at 1550 nm, from that spectrum alone. The index leaves out the defects' absorption, below the Tauc gap or under 0.25 eV in r²SCAN. A nearly gapless cell's index can be a fifth from the others'.", "check_against_measurements": {"summary": "Against measurements on chalcogenide films and glasses, this method's mean error, and its root-mean-square error in a change, were: density 3% low and 4% (32 cases, and 1 with no value); Young's modulus 14% low and 20% (32 cases); index 7% high and 11% (18 cases); dielectric constant κ 4% high and 24% (8 cases, and 2 with no value); Tauc gap 22% low and 29% (27 cases). Over amorphous materials of all sorts, they were 1% high and 2% for 50 bond lengths, and 1% high and 13% for 53 coordination numbers. Between like materials the Tauc gap did no better than predicting no change. There were too few cases to judge dielectric constant κ. No formation energy or thermal conductivity was compared.", "properties": {"density": {"bar": "met", "least_change_taken_as_resolved": "10%"}, "Young's modulus": {"bar": "missed, with an error in a change of 20%, against a bar of 13% and 44% for predicting no change", "least_change_taken_as_resolved": "22%"}, "refractive index": {"bar": "missed, with an error in a change of 11%, against a bar of 3.5% and 22% for predicting no change", "least_change_taken_as_resolved": "13%"}, "mean bond length": {"bar": "missed, with an error in a change of 2.7% among films, against a bar of 2% and 22% for predicting no change", "least_change_taken_as_resolved": "4%"}, "mean coordination number": {"bar": "missed, with an error in a change of 13% (15% among films), against a bar of 10% and 69% for predicting no change", "least_change_taken_as_resolved": "17%"}}, "failed": {"Tauc gap, between like materials": "an error in a change of 29%, against a bar of 9% and 24% for predicting no change"}}, "atoms_in_the_cell": {"As": 42, "Ge": 22, "Se": 36}, "density_g_per_cm3": 4.59, "youngs_modulus_gpa": 22.978, "mean_coordination": 2.86, "mean_bond_length_angstrom": 2.443, "formation_energy_ev_per_atom": -0.046, "bulk_modulus_gpa": 18.144, "shear_modulus_gpa": 8.914, "failures": [], "structure_from_the_learned_potential": {"cubic_cell_side_angstrom": 13.978, "positions_angstrom": {"As": [[6.52, 13.962, 8.3], [0.096, 0.181, 6.388], [4.91, 11.828, 10.294], [7.651, 9.343, 7.787], [10.42, 3.472, 10.836], [7.614, 9.421, 10.295], [4.808, 7.324, 9.049], [1.958, 11.696, 8.144], [2.05, 10.09, 6.295], [11.631, 1.213, 1.599], [3.701, 13.956, 5.361], [11.557, 2.919, 7.541], [13.928, 12.83, 4.294], [1.072, 5.46, 13.628], [8.051, 1.467, 1.871], [13.53, 12.302, 7.955], [6.162, 4.431, 4.984], [13.847, 8.672, 9.308], [9.313, 3.565, 2.431], [12.719, 10.806, 5.097], [13.082, 3.116, 4.541], [6.217, 9.877, 0.556], [3.823, 4.413, 4.272], [5.519, 7.582, 3.374], [5.453, 12.597, 6.575], [9.995, 9.194, 10.845], [4.476, 0.21, 9.656], [1.828, 10.048, 9.986], [5.758, 1.813, 11.053], [2.652, 6.349, 1.373], [6.191, 6.834, 5.616], [10.212, 10.966, 5.296], [13.092, 7.495, 11.434], [6.785, 1.215, 4.028], [7.284, 11.782, 10.979], [11.397, 7.692, 7.454], [4.454, 9.651, 6.579], [4.029, 7.186, 6.661], [11.93, 1.228, 5.694], [10.287, 7.032, 9.606], [8.791, 2.692, 12.67], [7.3, 11.828, 13.51]], "Ge": [[0.624, 3.67, 6.438], [2.253, 11.921, 4.688], [0.869, 6.453, 9.002], [10.709, 1.313, 13.296], [6.618, 5.642, 9.133], [2.548, 2.499, 5.251], [12.256, 9.86, 2.87], [5.121, 9.904, 4.168], [11.778, 11.982, 13.818], [3.899, 4.259, 1.82], [7.29, 12.948, 5.013], [13.528, 7.203, 2.277], [6.198, 7.681, 11.791], [3.15, 5.694, 9.697], [0.584, 11.739, 11.288], [10.072, 9.771, 7.424], [4.042, 11.89, 12.564], [0.782, 2.729, 13.548], [5.666, 3.344, 9.058], [8.384, 6.985, 8.043], [7.315, 4.951, 2.823], [3.76, 2.871, 12.062]], "Se": [[10.333, 13.139, 12.37], [12.872, 5.674, 0.596], [0.984, 2.095, 3.393], [6.032, 4.505, 0.858], [10.175, 1.73, 9.163], [1.636, 2.218, 11.337], [13.226, 13.528, 0.91], [9.8, 13.925, 2.518], [1.919, 12.812, 12.951], [13.292, 5.317, 10.361], [9.765, 6.392, 6.214], [0.529, 6.033, 6.678], [13.782, 2.711, 8.47], [4.722, 0.299, 3.206], [4.143, 9.636, 13.32], [7.859, 7.28, 2.863], [3.853, 5.253, 11.991], [10.551, 10.628, 1.367], [1.396, 6.237, 3.412], [13.594, 13.508, 10.027], [7.74, 8.336, 13.55], [9.56, 4.439, 0.183], [6.599, 2.142, 7.249], [12.327, 2.501, 12.013], [10.809, 10.905, 9.371], [12.998, 10.453, 12.51], [3.388, 3.696, 8.415], [9.312, 12.952, 6.316], [11.558, 7.634, 3.489], [0.256, 9.374, 1.666], [3.26, 2.322, 0.446], [3.343, 10.835, 2.859], [5.465, 13.316, 13.828], [1.299, 7.565, 12.435], [7.606, 5.708, 11.272], [7.228, 10.958, 3.708]]}}, "structure_relaxed_by_dft": {"cubic_cell_side_angstrom": 14.001, "positions_angstrom": {"As": [[6.599, 13.926, 8.382], [0.198, 0.228, 6.433], [4.839, 11.821, 10.361], [7.643, 9.386, 7.787], [10.427, 3.496, 10.823], [7.597, 9.465, 10.276], [4.772, 7.284, 9.013], [1.937, 11.691, 8.158], [1.997, 10.033, 6.323], [11.555, 1.21, 1.577], [3.789, 13.85, 5.684], [11.648, 2.948, 7.549], [0.021, 12.912, 4.309], [1.107, 5.466, 13.629], [7.94, 1.452, 1.859], [13.545, 12.361, 7.951], [6.192, 4.444, 5.002], [13.858, 8.686, 9.349], [9.309, 3.541, 2.392], [12.796, 10.848, 5.062], [13.108, 3.153, 4.507], [6.165, 9.815, 0.614], [3.85, 4.538, 4.301], [5.534, 7.611, 3.338], [5.649, 12.423, 6.689], [9.976, 9.204, 10.876], [4.464, 0.18, 9.608], [1.796, 10.09, 10.049], [5.77, 1.746, 11.05], [2.699, 6.388, 1.334], [6.221, 6.862, 5.592], [10.306, 11.022, 5.294], [13.119, 7.515, 11.475], [6.785, 1.209, 4.113], [7.221, 11.819, 11.013], [11.395, 7.745, 7.428], [4.406, 9.589, 6.601], [4.028, 7.088, 6.624], [12.025, 1.231, 5.726], [10.3, 7.064, 9.569], [8.777, 2.718, 12.654], [7.307, 11.738, 13.567]], "Ge": [[0.701, 3.752, 6.358], [2.312, 11.93, 4.774], [0.854, 6.448, 8.968], [10.713, 1.333, 13.264], [6.609, 5.623, 9.124], [2.694, 2.51, 5.306], [12.284, 9.943, 2.819], [5.145, 9.916, 4.2], [11.698, 11.988, 13.814], [3.939, 4.315, 1.876], [7.365, 12.94, 5.058], [13.566, 7.263, 2.251], [6.17, 7.729, 11.74], [3.111, 5.642, 9.67], [0.551, 11.787, 11.346], [10.077, 9.831, 7.442], [4.03, 11.933, 12.655], [0.848, 2.71, 13.603], [5.695, 3.303, 9.051], [8.376, 7.006, 8.031], [7.343, 4.976, 2.834], [3.796, 2.846, 12.09]], "Se": [[10.31, 13.191, 12.329], [12.928, 5.717, 0.562], [1.016, 2.134, 3.429], [6.052, 4.589, 0.863], [10.238, 1.735, 9.171], [1.675, 2.144, 11.384], [13.132, 13.504, 0.978], [9.708, 13.921, 2.46], [1.869, 12.769, 13.101], [13.33, 5.324, 10.403], [9.752, 6.457, 6.174], [0.33, 6.102, 6.685], [13.876, 2.774, 8.447], [4.647, 0.326, 3.44], [4.104, 9.652, 13.373], [7.895, 7.317, 2.846], [3.848, 5.235, 11.964], [10.497, 10.593, 1.327], [1.437, 6.327, 3.377], [13.688, 13.578, 10.04], [7.697, 8.302, 13.555], [9.558, 4.467, 0.153], [6.565, 2.064, 7.21], [12.356, 2.577, 12.062], [10.832, 10.904, 9.433], [12.931, 10.478, 12.476], [3.407, 3.636, 8.401], [9.438, 13.026, 6.283], [11.619, 7.707, 3.501], [0.234, 9.43, 1.57], [3.308, 2.354, 0.463], [3.368, 10.837, 2.904], [5.546, 13.312, 13.888], [1.329, 7.578, 12.436], [7.623, 5.745, 11.272], [7.262, 11.011, 3.674]]}}, "run_times": ["melt and quench on a learned NEP in LAMMPS, and an anneal on PET-MAD-S 1.6, 6 runs (100 atoms): 776 to 1,166 s each on 4 vCPUs (AMD EPYC, Intel Xeon).", "r²SCAN+rVV10 relaxation in VASP, 6 runs (100 atoms): 455 to 1,292 s each on 16 vCPUs (AMD EPYC).", "r²SCAN response to a field in VASP, 4 runs (100 atoms): 2,338 to 3,062 s each on 16 vCPUs (AMD EPYC).", "r²SCAN+rVV10 force constants in VASP, 4 runs (100 atoms): 363 to 616 s each on 16 vCPUs (AMD EPYC, Intel Xeon).", "r²SCAN+rVV10 elastic constants in VASP, 6 runs (100 atoms): 990 to 4,188 s each on 16 vCPUs (AMD EPYC).", "HSE06 levels in VASP, 4 runs (100 atoms): 161 to 226 s each on 16 vCPUs (AMD EPYC, Intel Xeon).", "r²SCAN optical spectrum in VASP, 4 runs (100 atoms): 427 to 1,374 s each on 16 vCPUs (AMD EPYC, Intel Xeon)."]}